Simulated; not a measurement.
{"formula": "C8H24Ge2InP", "space_group": "P-1", "property": "orbital make-up of the electronic states", "method": {"name": "r²SCAN+rVV10, with Löwdin's projections of the states", "program": "our DFT code", "known_error": "In our tests on 61 crystals, our DFT code and VASP agreed within 0.05 eV on a centre and 1 point on a share nine times in ten, but another choice of orbitals often changes a share by 10 to 60% of itself, and typically moves a centre by 0.1 eV, or by 0.3 for an early metal's d and 0.7 for a metal's p."}, "notes": ["Our DFT code projects the states on free atoms' orbitals, made orthogonal by Löwdin's method, and our own script averages over energy, so counts and shares are approximate.", "A shell's centre is the mean energy of the middle 80% of its filled states, over all its element's atoms, and its marks are the means around their 10% and 90% points. Its count includes its share of the bonds, so a formally empty shell has one too.", "The shares of the highest filled and the lowest empty state are means over any states that are degenerate with them. Those within 0.3 eV can differ, since a flatter band nearby can outweigh that state.", "These states are calculated without spin–orbit coupling, which would split In 5p.", "The remaining notes are on the crystal's structure and ground state.", "In a crystal of molecules, the gap in r²SCAN+rVV10 was typically 35 to 45% narrower than by G₀W₀ in our tests."], "caution": "Some of these results are doubtful; see the notes after them.", "values": {"filled_shells": {"In 5s": {"electrons_per_atom": 1.0, "centre_eV": -4.46, "lower_mark_eV": -9.9, "upper_mark_eV": -2.9}, "In 5p": {"electrons_per_atom": 1.5, "centre_eV": null, "lower_mark_eV": null, "upper_mark_eV": -0.2}, "Ge 4s": {"electrons_per_atom": 1.1, "centre_eV": -8.75, "lower_mark_eV": -13.5, "upper_mark_eV": -6.2}, "Ge 4p": {"electrons_per_atom": 2.1, "centre_eV": null, "lower_mark_eV": null, "upper_mark_eV": -1.3}, "C 2p": {"electrons_per_atom": 3.6, "centre_eV": -4.08, "lower_mark_eV": -5.8, "upper_mark_eV": -1.5}, "P 3p": {"electrons_per_atom": 3.8, "centre_eV": -1.64, "lower_mark_eV": -5.8, "upper_mark_eV": -0.2}, "H 1s": {"electrons_per_atom": 0.6, "centre_eV": -4.74, "lower_mark_eV": -8.6, "upper_mark_eV": -3.2}}, "shares_within_0.3_eV_of_the_valence_band_top_percent": {"P 3p": 44, "C 2p": 33, "In 5p": 14, "H 1s": 3, "Ge 4p": 1, "the rest": 5}, "shares_within_0.3_eV_of_the_conduction_band_bottom_percent": {"H 1s": 17, "In 5p": 13, "Ge 4p": 11, "Ge 4s": 8, "C 2p": 8, "P 3p": 7, "In 5s": 4, "the rest": 32}, "shares_of_the_highest_filled_state_percent": {"P 3p": 44, "C 2p": 34, "In 5p": 14, "H 1s": 3, "Ge 4p": 1, "the rest": 5}, "shares_of_the_lowest_empty_state_percent": {"H 1s": 37, "In 5s": 9, "Ge 4s": 3, "C 2p": 2, "the rest": 48}}, "structure": {"cell": {"a": 9.174, "b": 9.275, "c": 9.533, "alpha": 77.72, "beta": 83.12, "gamma": 66}, "sites": [["In", "2i", 0.0472, 0.1594, 0.0676], ["Ge", "2i", 0.19, 0.1186, 0.6503], ["Ge", "2i", 0.2471, 0.6883, 0.2541], ["C", "2i", 0.118, 0.157, 0.4555], ["C", "2i", 0.1322, 0.6187, 0.8746], ["C", "2i", 0.2538, 0.2901, 0.6697], ["C", "2i", 0.2209, 0.4847, 0.2965], ["C", "2i", 0.2977, 0.1179, 0.0771], ["C", "2i", 0.315, 0.7254, 0.425], ["C", "2i", 0.3728, 0.9142, 0.6909], ["C", "2i", 0.4087, 0.6842, 0.1006], ["P", "2i", 0.0079, 0.8918, 0.1781], ["H", "2i", 0.0211, 0.2749, 0.4314], ["H", "2i", 0.0771, 0.066, 0.4414], ["H", "2i", 0.1541, 0.4066, 0.6514], ["H", "2i", 0.2005, 0.6405, 0.7764], ["H", "2i", 0.0705, 0.5457, 0.8566], ["H", "2i", 0.1429, 0.4801, 0.3915], ["H", "2i", 0.2168, 0.155, 0.3785], ["H", "2i", 0.1691, 0.4692, 0.2065], ["H", "2i", 0.225, 0.735, 0.5121], ["H", "2i", 0.2155, 0.5501, 0.9602], ["H", "2i", 0.2959, 0.27, 0.7772], ["H", "2i", 0.3076, 0.2315, 0.076], ["H", "2i", 0.3491, 0.0353, 0.1752], ["H", "2i", 0.3499, 0.2928, 0.5911], ["H", "2i", 0.336, 0.8359, 0.4002], ["H", "2i", 0.3404, 0.8139, 0.689], ["H", "2i", 0.3368, 0.3853, 0.3166], ["H", "2i", 0.3673, 0.067, -0.0144], ["H", "2i", 0.373, 0.6705, 0.0008], ["H", "2i", 0.4176, 0.8995, 0.7961], ["H", "2i", 0.4297, 0.7943, 0.0818], ["H", "2i", 0.4262, 0.6259, 0.4607], ["H", "2i", 0.4684, 0.9121, 0.6099], ["H", "2i", 0.4799, 0.4169, 0.8669]], "relaxed_in": "r²SCAN+rVV10", "starting_structure": "a calculated one from the Materials Project"}, "ground_state": {"method": "r²SCAN+rVV10", "program": "our DFT code", "energy_above_hull_meV_per_atom": 91, "magnetic_order": "none"}, "notes_on_the_results": {"notes": ["Part of In 5p lies far down, among the s bands, which pull its lower mark down to −10.9 eV, and can pull its centre too, which comes out at −2.67 eV, so neither is given as a value.", "Part of Ge 4p lies far down, among the s bands, which pull its lower mark down to −11.9 eV, and can pull its centre too, which comes out at −4.05 eV, so neither is given as a value.", "Energies are from the valence-band top, and states are counted down to −12 eV, or −17 for In 5s, In 5p, Ge 4s, Ge 4p, C 2p and P 3p. A shell may have gaps between its marks, so its centre is a mean and needn't be a level. Weight in a distant band can pull a mark far out, and the centre too.", "The rest of the states lies in shells that aren't named, such as most elements' outer s, or in no orbital, as between the atoms. At the lowest empty state it is so large that the named shells are a poor description.", "The remaining notes are on the crystal's structure and ground state.", "The crystal's relaxation moved far from the starting structure."]}, "run_times": {"this_property": ["Our DFT code, r²SCAN+rVV10 single point with density of states (72 atoms, 3×3×3 k-mesh, 294-point k-mesh for the density of states): 4.3 min on 16 vCPUs (Intel Xeon)."]}}